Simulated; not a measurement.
{"material": "Bi(0001) on BN(110) (zinc blende structure)", "family": "metal films on covalent crystals", "design": {"metal": "Bi(0001)", "substrate": "cBN(110)"}, "interface": "Bi(0001) on BN(110) (zinc blende structure)", "metal_structure": "α-arsenic", "model": "A clean film on a clean face, at 0 K. It is strained to a common cell with at least six of its atoms to a layer, and never to a smaller one or a multiple of that, even where the two lattices match, so it usually meets the face at many different sites. The work of adhesion is the work to part them, or twice the metal's surface energy if that is less. The contact angle follows from it by the Young–Dupré equation.", "method": "r²SCAN+rVV10 with PAW, in the DFT code. The learned potential PET-MAD searched for the face's reconstruction and the film's placing, and DFT relaxed the lowest that it found, with the ceramic's lower half held and the film's outer layers rigid. There is no dipole correction. Each material's crystal, the ceramic's surface energy and the metal's were calculated once beforehand, and aren't among this design's timed runs. The crystals are from the DFT code, and a surface energy whose method isn't given above is from the DFT code.", "check_against_measurements": {"summary": "This method failed its check. The work of adhesion was compared with published wetting, mostly read at second hand. Nearly all is of liquid drops, whose works were divided by 0.78, the median ratio of the liquids' measured tensions to the calculated surface energies. On 27 pairs, changes were 0.65 J/m² off, where 0.45 was allowed and predicting none gives 0.61, and the values were 0.7 J/m² too high on average, perhaps because the measured faces were oxidised. Changes of metal on one crystal were 0.44 off, against 0.70, and changes of crystal 0.92, against 0.36. The angle was not scored, and the height and the barrier are unchecked. Only six of the listed crystals were compared, and no film of Sb, Bi or a compound.", "properties": {}}, "warnings": ["There is no spin–orbit coupling, which weakens the bonds of metallic bismuth, and lowers the conduction edge of a compound of lead or bismuth."], "work_of_adhesion_J_per_m2": 0.29, "work_to_part_J_per_m2": 0.29, "work_to_part_before_sides_relax_J_per_m2": 0.3, "work_to_part_by_PET_MAD_J_per_m2": 0.16, "given_back_as_sides_relax_J_per_m2": {"film": 0.01, "ceramic": 0.0}, "contact_angle_degrees": 93, "metal_surface_energy_J_per_m2": 0.31, "ceramic_surface_energy_mean_of_both_faces_J_per_m2": 3.31, "first_layer_above_highest_ceramic_atom_angstrom": 3.19, "first_layer_to_nearest_ceramic_atom": {"Bi–B": {"least_angstrom": 3.36, "mean_angstrom": 3.62, "film_atoms": 6, "film_atoms_near_the_least": 5, "near_means_within_angstrom": 0.35}, "Bi–N": {"least_angstrom": 3.38, "mean_angstrom": 3.48, "film_atoms": 6, "film_atoms_near_the_least": 6, "near_means_within_angstrom": 0.35}}, "in_the_top_angstrom_of_a_cell_of_the_bare_face": "1 N and 1 B", "area_angstrom2": 101.2, "film_principal_strains": [0.008, -0.0547], "angle_as_laid_between_film_shortest_in_plane_bond_and_face_shortest_repeat_degrees": 8.0, "k_mesh": [6, 1, 1], "electron_barrier_with_HSE06_edges_eV": 1.88, "ceramic_HSE06_gap_on_its_mesh_eV": 5.79, "barrier_range_over_the_middle_atoms_eV": 0.36, "barrier_definition": "The bulk's HSE06 conduction edge, lined up on the electrostatic potential at the slab's middle atoms, less the slab's r²SCAN+rVV10 Fermi level. The range is the span of those atoms' line-ups. That span is between single sites of a thin, relaxed slab, and isn't the mean's error. In 173 test designs the innermost atoms alone moved the mean by at most about 0.25 eV.", "crystals": ["Bi is indexed in R-3m, with a = 4.521 Å, c = 12.034 Å, as DFT relaxed it. It started from the Crystallography Open Database's entry 9009658, which PET-MAD relaxed first."], "structure_relaxed_by_PET_MAD": {"cell_angstrom": [[2.55, 3.607, 0.0], [-17.852, 14.427, 0.0], [0.0, 0.0, 31.919]], "elements": ["B", "B", "B", "B", "B", "B", "B", "B", "B", "B", "B", "N", "N", "N", "N", "N", "N", "N", "N", "N", "N", "N", "B", "B", "B", "B", "B", "B", "B", "B", "B", "B", "B", "N", "N", "N", "N", "N", "N", "N", "N", "N", "N", "N", "B", "B", "B", "B", "B", "B", "B", "B", "B", "B", "B", "N", "N", "N", "N", "N", "N", "N", "N", "N", "N", "N", "B", "B", "B", "B", "B", "B", "B", "B", "B", "B", "B", "N", "N", "N", "N", "N", "N", "N", "N", "N", "N", "N", "B", "B", "B", "B", "B", "B", "B", "B", "B", "B", "B", "N", "N", "N", "N", "N", "N", "N", "N", "N", "N", "N", "B", "B", "B", "B", "B", "B", "B", "B", "B", "B", "B", "N", "N", "N", "N", "N", "N", "N", "N", "N", "N", "N", "B", "B", "B", "B", "B", "B", "B", "B", "B", "B", "B", "N", "N", "N", "N", "N", "N", "N", "N", "N", "N", "N", "Bi", "Bi", "Bi", "Bi", "Bi", "Bi", "Bi", "Bi", "Bi", "Bi", "Bi", "Bi", "Bi", "Bi", "Bi", "Bi", "Bi", "Bi", "Bi", "Bi", "Bi", "Bi", "Bi", "Bi", "Bi", "Bi", "Bi", "Bi", "Bi", "Bi", "Bi", "Bi", "Bi", "Bi", "Bi", "Bi"], "positions_angstrom": [[-14.026, 16.042, 5.712], [-11.476, 12.435, 5.712], [-14.026, 12.435, 5.712], [-8.925, 12.435, 5.712], [-6.375, 8.829, 5.712], [-8.925, 8.829, 5.712], [-6.375, 5.222, 5.712], [-1.275, 5.222, 5.712], [-3.825, 5.222, 5.712], [-16.576, 16.042, 5.712], [-1.275, 1.615, 5.712], [-15.301, 15.379, 5.5], [-12.751, 11.773, 5.5], [-12.751, 15.379, 5.5], [-10.201, 11.773, 5.5], [-7.65, 8.166, 5.5], [-7.65, 11.773, 5.5], [-5.1, 8.166, 5.5], [-2.55, 4.559, 5.5], [-5.1, 4.559, 5.5], [0.0, 0.953, 5.5], [0.0, 4.559, 5.5], [-15.302, 14.414, 6.72], [-12.751, 10.807, 6.72], [-12.751, 14.414, 6.72], [-10.201, 10.807, 6.72], [-7.651, 7.201, 6.72], [-7.651, 10.807, 6.72], [-5.1, 7.201, 6.72], [-2.55, 3.594, 6.72], [-2.55, 7.201, 6.72], [-15.302, 18.021, 6.72], [0.0, 3.594, 6.72], [-16.577, 13.538, 6.745], [-11.476, 13.538, 6.745], [-14.026, 13.538, 6.745], [-11.476, 9.931, 6.745], [-6.375, 9.931, 6.745], [-8.926, 9.931, 6.745], [-6.375, 6.325, 6.745], [-1.275, 6.325, 6.745], [-3.825, 6.325, 6.745], [1.275, 2.718, 6.745], [-1.275, 2.718, 6.745], [-14.026, 16.22, 8.065], [-11.476, 12.613, 8.065], [-14.026, 12.613, 8.065], [-8.926, 12.613, 8.065], [-6.376, 9.006, 8.065], [-8.926, 9.006, 8.065], [-6.376, 5.4, 8.065], [-1.275, 5.4, 8.065], [-3.825, 5.4, 8.065], [-16.577, 16.22, 8.065], [-1.275, 1.793, 8.065], [-15.302, 15.322, 8.053], [-12.751, 11.715, 8.053], [-12.751, 15.322, 8.053], [-10.201, 11.715, 8.053], [-7.651, 8.108, 8.053], [-7.651, 11.715, 8.053], [-5.1, 8.108, 8.053], [-2.55, 4.502, 8.053], [-5.1, 4.502, 8.053], [0.0, 0.895, 8.053], [0.0, 4.502, 8.053], [-15.302, 14.427, 9.327], [-12.751, 10.82, 9.327], [-12.751, 14.427, 9.327], [-10.201, 10.82, 9.327], [-7.651, 7.213, 9.327], [-7.651, 10.82, 9.327], [-5.101, 7.213, 9.327], [-2.55, 3.607, 9.327], [-2.55, 7.213, 9.327], [0.0, 0.0, 9.327], [0.0, 3.607, 9.327], [-16.577, 13.525, 9.327], [-11.476, 13.525, 9.327], [-14.027, 13.525, 9.327], [-11.476, 9.918, 9.327], [-6.376, 9.918, 9.327], [-8.926, 9.918, 9.327], [-6.376, 6.312, 9.327], [-1.275, 6.312, 9.327], [-3.826, 6.312, 9.327], [1.275, 2.705, 9.327], [-1.275, 2.705, 9.327], [-14.026, 16.225, 10.583], [-11.476, 12.618, 10.583], [-14.026, 12.618, 10.583], [-8.926, 12.618, 10.584], [-6.377, 9.011, 10.583], [-8.927, 9.01, 10.582], [-6.376, 5.405, 10.582], [-1.275, 5.405, 10.58], [-3.826, 5.405, 10.581], [-16.576, 16.225, 10.582], [-1.275, 1.799, 10.582], [-15.302, 15.327, 10.609], [-12.752, 11.72, 10.608], [-12.752, 15.327, 10.607], [-10.202, 11.72, 10.607], [-7.652, 8.112, 10.605], [-7.652, 11.719, 10.606], [-5.101, 8.113, 10.606], [-2.55, 4.507, 10.605], [-5.101, 4.506, 10.604], [0.0, 0.901, 10.606], [0.0, 4.507, 10.606], [-15.301, 14.426, 11.919], [-12.752, 10.818, 11.919], [-12.75, 14.426, 11.918], [-10.202, 10.817, 11.918], [-7.653, 7.208, 11.916], [-7.652, 10.816, 11.918], [-5.102, 7.211, 11.918], [-2.55, 3.606, 11.915], [-2.551, 7.211, 11.915], [-15.301, 18.035, 11.916], [0.001, 3.606, 11.916], [-16.576, 13.548, 11.915], [-11.476, 13.546, 11.916], [-14.026, 13.547, 11.916], [-11.477, 9.938, 11.914], [-6.377, 9.935, 11.912], [-8.927, 9.938, 11.913], [-6.376, 6.331, 11.911], [-1.275, 6.333, 11.91], [-3.825, 6.332, 11.911], [1.277, 2.729, 11.914], [-1.274, 2.728, 11.914], [-14.026, 16.049, 12.936], [-11.475, 12.438, 12.936], [-14.024, 12.441, 12.939], [-8.926, 12.442, 12.943], [-6.377, 8.832, 12.934], [-8.928, 8.829, 12.931], [-6.378, 5.227, 12.93], [-1.276, 5.231, 12.927], [-3.825, 5.226, 12.928], [-16.573, 16.051, 12.934], [-1.276, 1.624, 12.934], [-15.301, 15.39, 13.171], [-12.751, 11.779, 13.168], [-12.752, 15.389, 13.163], [-10.202, 11.777, 13.163], [-7.653, 8.167, 13.16], [-7.651, 11.776, 13.16], [-5.101, 8.171, 13.164], [-2.549, 4.568, 13.161], [-5.1, 4.565, 13.159], [0.002, 0.966, 13.162], [-0.0, 4.57, 13.162], [-26.75, 27.91, 16.239], [-25.014, 23.721, 16.374], [-20.859, 23.044, 16.462], [-19.178, 18.781, 16.4], [-14.924, 18.159, 16.329], [-31.048, 28.464, 16.245], [-29.05, 26.868, 17.883], [-24.819, 26.328, 17.966], [-23.167, 22.034, 18.1], [-18.908, 21.356, 18.074], [-17.206, 17.116, 18.01], [-30.758, 30.992, 17.944], [-28.969, 29.178, 20.795], [-27.269, 24.971, 20.795], [-23.018, 24.37, 20.795], [-21.318, 20.162, 20.795], [-17.067, 19.561, 20.795], [-15.367, 15.353, 20.795], [-26.985, 27.575, 22.408], [-25.285, 23.368, 22.408], [-21.034, 22.767, 22.408], [-19.334, 18.559, 22.408], [-15.084, 17.958, 22.408], [-31.236, 28.176, 22.408], [-29.252, 26.574, 24.806], [-25.002, 25.972, 24.806], [-23.301, 21.765, 24.806], [-19.051, 21.164, 24.806], [-17.351, 16.956, 24.806], [-30.952, 30.781, 24.806], [-28.969, 29.178, 26.419], [-27.269, 24.971, 26.419], [-23.018, 24.37, 26.419], [-21.318, 20.162, 26.419], [-17.067, 19.561, 26.419], [-15.367, 15.353, 26.419]]}, "structure_relaxed_by_DFT": {"cell_angstrom": [[2.55, 3.607, 0.0], [-17.852, 14.427, 0.0], [0.0, 0.0, 31.919]], "elements": ["B", "B", "B", "B", "B", "B", "B", "B", "B", "B", "B", "N", "N", "N", "N", "N", "N", "N", "N", "N", "N", "N", "B", "B", "B", "B", "B", "B", "B", "B", "B", "B", "B", "N", "N", "N", "N", "N", "N", "N", "N", "N", "N", "N", "B", "B", "B", "B", "B", "B", "B", "B", "B", "B", "B", "N", "N", "N", "N", "N", "N", "N", "N", "N", "N", "N", "B", "B", "B", "B", "B", "B", "B", "B", "B", "B", "B", "N", "N", "N", "N", "N", "N", "N", "N", "N", "N", "N", "B", "B", "B", "B", "B", "B", "B", "B", "B", "B", "B", "N", "N", "N", "N", "N", "N", "N", "N", "N", "N", "N", "B", "B", "B", "B", "B", "B", "B", "B", "B", "B", "B", "N", "N", "N", "N", "N", "N", "N", "N", "N", "N", "N", "B", "B", "B", "B", "B", "B", "B", "B", "B", "B", "B", "N", "N", "N", "N", "N", "N", "N", "N", "N", "N", "N", "Bi", "Bi", "Bi", "Bi", "Bi", "Bi", "Bi", "Bi", "Bi", "Bi", "Bi", "Bi", "Bi", "Bi", "Bi", "Bi", "Bi", "Bi", "Bi", "Bi", "Bi", "Bi", "Bi", "Bi", "Bi", "Bi", "Bi", "Bi", "Bi", "Bi", "Bi", "Bi", "Bi", "Bi", "Bi", "Bi"], "positions_angstrom": [[-14.026, 16.042, 5.712], [-11.476, 12.435, 5.712], [-14.026, 12.435, 5.712], [-8.925, 12.435, 5.712], [-6.375, 8.829, 5.712], [-8.925, 8.829, 5.712], [-6.375, 5.222, 5.712], [-1.275, 5.222, 5.712], [-3.825, 5.222, 5.712], [-16.576, 16.042, 5.712], [-1.275, 1.615, 5.712], [-15.301, 15.379, 5.5], [-12.751, 11.773, 5.5], [-12.751, 15.379, 5.5], [-10.201, 11.773, 5.5], [-7.65, 8.166, 5.5], [-7.65, 11.773, 5.5], [-5.1, 8.166, 5.5], [-2.55, 4.559, 5.5], [-5.1, 4.559, 5.5], [0.0, 0.953, 5.5], [0.0, 4.559, 5.5], [-15.302, 14.414, 6.72], [-12.751, 10.807, 6.72], [-12.751, 14.414, 6.72], [-10.201, 10.807, 6.72], [-7.651, 7.201, 6.72], [-7.651, 10.807, 6.72], [-5.1, 7.201, 6.72], [-2.55, 3.594, 6.72], [-2.55, 7.201, 6.72], [-15.302, 18.021, 6.72], [0.0, 3.594, 6.72], [-16.577, 13.538, 6.745], [-11.476, 13.538, 6.745], [-14.026, 13.538, 6.745], [-11.476, 9.931, 6.745], [-6.375, 9.931, 6.745], [-8.926, 9.931, 6.745], [-6.375, 6.325, 6.745], [-1.275, 6.325, 6.745], [-3.825, 6.325, 6.745], [1.275, 2.718, 6.745], [-1.275, 2.718, 6.745], [-14.026, 16.22, 8.065], [-11.476, 12.613, 8.065], [-14.026, 12.613, 8.065], [-8.926, 12.613, 8.065], [-6.376, 9.006, 8.065], [-8.926, 9.006, 8.065], [-6.376, 5.4, 8.065], [-1.275, 5.4, 8.065], [-3.825, 5.4, 8.065], [-16.577, 16.22, 8.065], [-1.275, 1.793, 8.065], [-15.302, 15.322, 8.053], [-12.751, 11.715, 8.053], [-12.751, 15.322, 8.053], [-10.201, 11.715, 8.053], [-7.651, 8.108, 8.053], [-7.651, 11.715, 8.053], [-5.1, 8.108, 8.053], [-2.55, 4.502, 8.053], [-5.1, 4.502, 8.053], [0.0, 0.895, 8.053], [0.0, 4.502, 8.053], [-15.302, 14.427, 9.327], [-12.751, 10.82, 9.327], [-12.751, 14.427, 9.327], [-10.201, 10.82, 9.327], [-7.651, 7.213, 9.327], [-7.651, 10.82, 9.327], [-5.101, 7.213, 9.327], [-2.55, 3.607, 9.327], [-2.55, 7.213, 9.327], [0.0, 0.0, 9.327], [0.0, 3.607, 9.327], [-16.577, 13.525, 9.327], [-11.476, 13.525, 9.327], [-14.027, 13.525, 9.327], [-11.476, 9.918, 9.327], [-6.376, 9.918, 9.327], [-8.926, 9.918, 9.327], [-6.376, 6.312, 9.327], [-1.275, 6.312, 9.327], [-3.826, 6.312, 9.327], [1.275, 2.705, 9.327], [-1.275, 2.705, 9.327], [-14.025, 16.221, 10.591], [-11.476, 12.612, 10.592], [-14.025, 12.614, 10.593], [-8.926, 12.613, 10.596], [-6.378, 9.005, 10.591], [-8.927, 9.005, 10.592], [-6.377, 5.399, 10.59], [-1.275, 5.4, 10.588], [-3.827, 5.4, 10.587], [-16.576, 16.221, 10.589], [-1.275, 1.795, 10.588], [-15.301, 15.324, 10.604], [-12.752, 11.715, 10.604], [-12.751, 15.324, 10.604], [-10.202, 11.715, 10.604], [-7.652, 8.106, 10.6], [-7.652, 11.714, 10.604], [-5.101, 8.108, 10.602], [-2.55, 4.503, 10.6], [-5.1, 4.501, 10.599], [0.001, 0.897, 10.601], [0.001, 4.503, 10.601], [-15.3, 14.418, 11.936], [-12.75, 10.806, 11.937], [-12.75, 14.417, 11.937], [-10.202, 10.806, 11.938], [-7.653, 7.196, 11.93], [-7.651, 10.805, 11.936], [-5.102, 7.2, 11.932], [-2.551, 3.597, 11.928], [-2.55, 7.201, 11.926], [-15.301, 18.026, 11.93], [0.001, 3.599, 11.93], [-16.577, 13.543, 11.911], [-11.477, 13.538, 11.914], [-14.026, 13.542, 11.914], [-11.477, 9.928, 11.915], [-6.377, 9.925, 11.91], [-8.927, 9.928, 11.913], [-6.376, 6.321, 11.908], [-1.274, 6.325, 11.905], [-3.826, 6.324, 11.905], [1.276, 2.723, 11.908], [-1.275, 2.723, 11.906], [-14.027, 16.051, 12.948], [-11.476, 12.435, 12.949], [-14.024, 12.446, 12.956], [-8.925, 12.444, 12.974], [-6.377, 8.828, 12.952], [-8.926, 8.823, 12.945], [-6.377, 5.222, 12.945], [-1.276, 5.229, 12.94], [-3.826, 5.223, 12.936], [-16.575, 16.052, 12.941], [-1.276, 1.624, 12.938], [-15.303, 15.386, 13.16], [-12.752, 11.771, 13.158], [-12.752, 15.388, 13.157], [-10.204, 11.768, 13.159], [-7.652, 8.153, 13.148], [-7.648, 11.765, 13.159], [-5.1, 8.16, 13.159], [-2.551, 4.562, 13.151], [-5.098, 4.554, 13.144], [-0.001, 0.963, 13.148], [0.002, 4.564, 13.153], [-26.79, 27.818, 16.196], [-25.043, 23.66, 16.363], [-20.889, 23.019, 16.468], [-19.181, 18.723, 16.432], [-14.93, 18.07, 16.376], [-31.145, 28.33, 16.267], [-29.093, 26.76, 17.858], [-24.866, 26.26, 17.955], [-23.198, 21.994, 18.116], [-18.941, 21.316, 18.085], [-17.229, 17.039, 18.048], [-30.824, 30.842, 17.998], [-28.938, 29.224, 20.632], [-27.238, 25.016, 20.632], [-22.988, 24.415, 20.632], [-21.288, 20.208, 20.632], [-17.037, 19.606, 20.632], [-15.337, 15.399, 20.632], [-26.955, 27.621, 22.245], [-25.255, 23.413, 22.245], [-21.004, 22.812, 22.245], [-19.304, 18.604, 22.245], [-15.054, 18.003, 22.245], [-31.205, 28.222, 22.245], [-29.222, 26.619, 24.643], [-24.971, 26.018, 24.643], [-23.271, 21.81, 24.643], [-19.021, 21.209, 24.643], [-17.321, 17.002, 24.643], [-30.922, 30.827, 24.643], [-28.938, 29.224, 26.256], [-27.238, 25.016, 26.256], [-22.988, 24.415, 26.256], [-21.288, 20.208, 26.256], [-17.037, 19.606, 26.256], [-15.337, 15.399, 26.256]]}, "run_times": ["search of a film's placings with PET-MAD (190 atoms): 142 s on 16 vCPUs (AMD EPYC).", "r²SCAN+rVV10 relaxation of a slab, 5 runs (36 to 190 atoms): 85 to 335 s each on 16 vCPUs (Intel Xeon).", "r²SCAN+rVV10 relaxation of a joined cell (190 atoms): 292 s on 16 vCPUs (AMD EPYC).", "r²SCAN+rVV10 relaxation of a bare slab, 2 runs (154 atoms): 83 to 86 s each on 16 vCPUs (AMD EPYC).", "r²SCAN+rVV10 relaxation of a bare film in the DFT code, 2 runs (36 atoms): 30 to 75 s each on 16 vCPUs (AMD EPYC).", "r²SCAN+rVV10 single point of a crystal (2 atoms): 5 s on 16 vCPUs (Intel Xeon).", "HSE06 single point of a crystal (2 atoms): 9 s on 16 vCPUs (Intel Xeon).", "r²SCAN+rVV10 single point of a joined cell (190 atoms): 41 s on 16 vCPUs (AMD EPYC)."]}